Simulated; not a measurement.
{"formula": "ZrSi2O6", "space_group": "C2/c", "property": "Seebeck coefficient against doping and temperature", "of": {"carriers": "electrons"}, "method": {"name": "Boltzmann equation at a constant relaxation time, on r²SCAN's bands with spin–orbit coupling", "program": "The DFT code and BoltzTraP2 26.3.1", "known_error": "In our only tests with gaps over 1 eV in r²SCAN, on three oxides and TiCoSb, whose gaps reach 2.2 eV, it fell short of all 14 measured coefficients, typically by a third."}, "notes": ["BoltzTraP2 interpolated the bands from 185 k-points that symmetry leaves distinct, and misses further points near the edges by about 2 meV.", "Each mass is that of one parabolic band with as many electrons and the same conductivity or Seebeck coefficient.", "The values without an axis are for grains of all orientations side by side. In so low a symmetry the axes are the conductivity's principal ones, which are found anew at each doping and temperature.", "While one sign of carrier conducts, the coefficient depends on how the relaxation time changes with energy, and not on its length. The second set of values has scattering in proportion to the density of states, which in doped crystals missed measurements by more, nearly always falling short, and sometimes had the wrong sign.", "Doping only moves the Fermi level in the static crystal's bands, which is crude at 10²¹ per cm³. Phonon drag and polarons are left out, and whether the crystal can be so doped or so heated isn't calculated.", "The remaining notes are on the crystal's structure and ground state.", "The gap in r²SCAN is typically 20 to 30% too narrow, by our tests."], "caution": "Some of these results are doubtful; see the notes after them.", "structure": {"cell": {"a": 9.901, "b": 9.202, "c": 5.373, "beta": 109.2}, "sites": [["Zr", "4e", 0, 0.1175, 0.25], ["Si", "8f", 0.2011, 0.4208, 0.2432], ["O", "8f", 0.1228, 0.0643, 0.6418], ["O", "8f", 0.1447, 0.2553, 0.2124], ["O", "8f", 0.1442, 0.4998, 0.9595]], "relaxed_in": "r²SCAN", "starting_structure": "a calculated one from the Alexandria database"}, "values": {"net_doping_per_cm3": [1e+18, 1e+19, 1e+20, 1e+21], "seebeck_coefficient_microvolt_per_K": {"300 K": [-778, -580, -381, -181], "600 K": [-820, -621, -423, -223], "900 K": [-847, -649, -450, -251]}, "seebeck_coefficient_with_scattering_by_density_of_states_microvolt_per_K": {"300 K": [-764, -566, -368, -178], "600 K": [-828, -629, -431, -234], "900 K": [-856, -657, -459, -260]}, "seebeck_coefficient_by_axis_microvolt_per_K": {"best conducting": {"300 K": [-771, -573, -374, -174], "600 K": [-820, -622, -423, -224], "900 K": [-852, -654, -455, -257]}, "second": {"300 K": [-798, -600, -401, -198], "600 K": [-822, -623, -425, -222], "900 K": [-840, -642, -443, -242]}, "third": {"300 K": [-765, -567, -368, -168], "600 K": [-814, -615, -417, -218], "900 K": [-844, -645, -447, -248]}}, "conductivity_over_relaxation_time_1e18_per_ohm_m_s": {"300 K": [0.0034, 0.034, 0.33, 3.0], "600 K": [0.0021, 0.021, 0.21, 2.0], "900 K": [0.0016, 0.016, 0.16, 1.5]}, "conductivity_over_relaxation_time_by_axis_1e18_per_ohm_m_s": {"best conducting": {"300 K": [0.0058, 0.058, 0.57, 5.1], "600 K": [0.0036, 0.036, 0.35, 3.3], "900 K": [0.0027, 0.027, 0.27, 2.6]}, "second": {"300 K": [0.0029, 0.029, 0.29, 2.8], "600 K": [0.002, 0.02, 0.2, 1.9], "900 K": [0.0015, 0.015, 0.15, 1.4]}, "third": {"300 K": [0.0014, 0.014, 0.14, 1.2], "600 K": [0.00084, 0.0084, 0.083, 0.77], "900 K": [0.00062, 0.0062, 0.061, 0.58]}}, "fermi_level_above_the_conduction_band_bottom_eV": {"300 K": [-0.19, -0.13, -0.07, 0.0], "600 K": [-0.42, -0.3, -0.18, -0.06], "900 K": [-0.66, -0.48, -0.31, -0.12]}, "conductivity_mass_in_electron_masses": {"300 K": [8.4, 8.4, 8.5, 9.3], "600 K": [13, 13, 13, 14], "900 K": [18, 18, 18, 19]}, "seebeck_mass_in_electron_masses": {"300 K": [9.1, 9.1, 9.0, 8.1], "600 K": [6.3, 6.3, 6.2, 5.8], "900 K": [5.2, 5.2, 5.1, 4.9]}, "highest_power_factor_over_relaxation_time_1e10_W_per_m_K2_s": {"300 K": 9.9, "600 K": 9.8, "900 K": 9.6}, "doping_at_that_power_factor_per_cm3": {"300 K": 9e+20, "600 K": 1e+21, "900 K": 1e+21}, "seebeck_coefficient_at_that_power_factor_microvolt_per_K": {"300 K": -194, "600 K": -223, "900 K": -251}, "gap_of_these_bands_eV": 5.59}, "ground_state": {"method": "r²SCAN", "program": "dft", "energy_above_hull_meV_per_atom": 58, "magnetic_order": "none"}, "notes_on_the_results": {"notes": ["The electrons are so heavy that they may hop rather than move in bands, which the calculation assumes.", "The bands have a gap of 5.59 eV, against a gap of 5.59 eV without spin–orbit coupling.", "Within 0.3 eV of their bottom, the conduction bands have minima at a point near k = (0.4, 0.27, −0.33) (2 valleys), at the zone-boundary point k = (1, 0, −0.5) (one valley, 0.09 eV higher), at the zone-boundary point k = (0.5, 0.5, 0) (2 valleys, 0.16 eV higher) and at a point near k = (0.27, 0.83, −0.36) (2 valleys, 0.25 eV higher). Here k is in the reciprocal axes of the conventional cell. Valleys with a barrier of under 15 meV between them count as one.", "The highest power factor is sought among the dopings of 10¹⁷ to 10²¹ per cm³ that give the coefficient the carriers' own sign, and leave the Fermi level within 0.5 eV of the gap. At 600 and 900 K it is still rising at one of those limits."]}, "run_times": {"this_property": ["r²SCAN+SOC single point with band energies (18 atoms, 45 k-points, bands at 51 k-points): 25 s on 16 vCPUs (AMD EPYC).", "r²SCAN+SOC single point with band energies (18 atoms, 45 k-points, bands at 174 k-points): 4 s on one H100 GPU.", "BoltzTraP2, band interpolation and Boltzmann transport (18 atoms, 18 bands, 185 irreducible k-points): 7 s on 4 vCPUs (AMD EPYC).", "BoltzTraP2, band interpolation and search for valleys (18 atoms, 18 bands, 185 irreducible k-points): 4 s on 4 vCPUs (Intel Xeon).", "Together these used 7.4 vCPU-minutes and 4 s of an H100."]}}